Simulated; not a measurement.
{"formula": "ZnWO3F2", "space_group": "Cmcm", "property": "point defect", "of": {"defect": "interstitial O"}, "method": {"name": "r²SCAN supercell at one k-point, searched from several starting structures in PBEsol, corrected for its size, and set against HSE06's band edges", "program": "VASP 6.6.1, with our DFT code for the band edges and the permittivity, and pydefect 0.10.1 for the correction"}, "notes": ["Charges from +4 to −2 were calculated, in a supercell of 70 atoms whose images lie 9.6 Å apart. There, at one mean-value k-point, away from Γ, VASP relaxed 33 defect structures with PBEsol, and then, with r²SCAN, the best at each charge that the defect held. A relaxation stops, often at its first step in the second functional, once it is predicted to gain under 4 meV more in the first or 8 meV in the second, and that gain is counted. One that runs out of steps may have up to 50 meV left. The size correction (after Kumagai and Oba) uses a static permittivity of 9 to 62 by axis.", "The band edges are HSE06's, by our DFT code, 5.0 eV apart. Aligned by the mean electrostatic potential, HSE06's valence-band top lies 0.82 eV below r²SCAN's, and its conduction-band bottom 0.42 eV above r²SCAN's, whose gap is 3.81 eV with the supercell's settings. These values leave out spin–orbit coupling, which narrows the ground state's gap by 0.03 eV. Unless it is said below, a deep level stays put while those edges move, so its depth changes by that edge's shift.", "Each charge's spin was chosen at a k-point that splits degenerate levels, and in PBEsol unless another came close there, so a higher one may be the true one. Only its likeliest places were calculated, so a lower one may have been missed. Only the nearest neighbours are listed, so longer bonds may be left out.", "The remaining notes are on the crystal's structure and ground state.", "In a wide-gap oxide of Ti, V, Nb, Ta, Mo or W, the gap in r²SCAN is typically 0 to 15% below the measured edge of absorption, by our tests."], "caution": "Some of these results are doubtful; see the notes after them.", "values": {"stable_charges": null, "transition_levels": null, "formation_energy_with_fermi_level_at_valence_band_top_eV": null, "formation_energy_with_fermi_level_in_mid_gap_eV": null}, "structure": {"cell": {"a": 3.655, "b": 10.042, "c": 9.627}, "sites": [["Zn", "4a", 0, 0, 0], ["W", "4c", 0, 0.2686, 0.25], ["O", "4c", 0, 0.8136, 0.25], ["O", "8f", 0, 0.157, 0.11], ["F", "8f", 0, 0.4296, 0.1095]], "relaxed_in": "r²SCAN", "starting_structure": "a calculated one from the Open Quantum Materials Database"}, "ground_state": {"method": "r²SCAN", "program": "our DFT code", "energy_above_hull_meV_per_atom": 14, "magnetic_order": "none"}, "notes_on_the_results": {"notes": ["The defect's levels aren't settled, since at a charge of +4 and +2 the whole cell rearranged. Started from the same rearrangement, the perfect supercell gains nothing that matters in PBEsol, so the rearrangement is the defect's own, and reaches too far for this cell.", "The study goes on without counting those runs of the defect, so none of the numbers below is settled. As the Fermi level rises through the gap, the defect's charge goes from +3 to +2, then +1, then 0, then −2. (+3/+2) lies 1.32 eV above the valence-band top and 3.72 eV below the conduction-band bottom. (+2/+1) lies 1.33 eV above the valence-band top and 3.70 eV below the conduction-band bottom. (+1/0) lies 1.78 eV above the valence-band top and 3.26 eV below the conduction-band bottom. (0/−2) lies 2.91 eV above the valence-band top and 2.13 eV below the conduction-band bottom. It takes more than one electron at once (negative U), and there the charge −1 lies 0.47 eV higher.", "At a charge of −2, it has 2 W at 1.96 Å and 3 O at 2.19 to 2.34 Å. At a charge of 0, it has 1 O at 1.46 Å. At a charge of +1, with one unpaired electron and 88% of the atoms' spin on two O, it has 1 O at 1.33 Å. At a charge of +2, it has 2 O at 1.42 to 1.46 Å, and one O atom has moved 0.8 Å towards it. At a charge of +3, with one unpaired electron and 78% of the atoms' spin on two O, it has 2 O at 1.35 to 1.40 Å, and one O atom has moved 0.9 Å towards it.", "Formation energy, not settled: 2.55 eV with the Fermi level in mid-gap (−1.88 eV at the valence-band top and −1.70 eV at the conduction-band bottom), under the conditions of growth that favour the defect most, with a chemical potential, counted from the element at 0 K, of −1.10 eV for O, in equilibrium with O₂ gas at 1000 K and 1 bar. Under the conditions that favour it least, it costs 1.19 eV more. Where the energy is below zero, the defect would form until it had moved the Fermi level. These energies put the crystal 14 meV per atom above its competing phases of other formulas, which is within the functional's error, so it is taken as level with them, which narrows the chemical potentials' range or fixes them.", "At a charge of −1 the defect can capture an electron from the conduction-band bottom, which frees 2.60 eV. Its luminescence isn't settled, since its levels aren't, so these numbers are only for information. The atoms then move, by 4.9 amu^½ Å in mass-weighted distance, and give 1.64 eV to phonons, so the emission peaks at 0.96 eV. Of that relaxation, 0.48 eV is the correction for the cell's size, mostly for the ions' polarisation beyond it. The motion and its forces are only those within the cell. By the forces that set off that motion, the phonons' mean energy is 61 meV, and so the Huang–Rhys factor is 27. That makes the band 0.75 eV wide at half its height in the cold, and 0.82 eV at 300 K. The two states' parabolas cross 0.14 eV up, which is the classical barrier to capture without light. Any error in HSE06's gap passes into these energies. This capture is at the level (−1/−2), 2.44 eV above the valence-band top and 2.60 eV below the conduction-band bottom. That isn't among the levels above, since the state at a charge of −1 misses being stable by 0.47 eV where it comes nearest. In that state, with one unpaired electron and 80% of the atoms' spin on two O, it has 2 W at 1.90 to 2.13 Å and 2 O at 2.07 to 2.21 Å, and one O atom has moved 0.8 Å away from it.", "At a charge of +4 and +2 at least one starting structure didn't settle, or rearranged the whole cell, and is left out.", "These further numbers aren't settled. States at a charge of +4 and +2 aren't counted, since the whole cell rearranged. If they are counted, then by r²SCAN's own states, at +4, +3, +2, +1, 0, −1 and −2, (+4/+3) lies 0.17 eV above the valence-band top, (+3/+2) lies 1.13 eV above the valence-band top and (+2/+1) lies 1.53 eV above the valence-band top.", "The remaining notes are on the crystal's structure and ground state.", "The crystal's relaxation began in space group P2_1/m with 14 atoms in the primitive cell, and ended within 0.03 Å of the higher symmetry of space group Cmcm."], "on_the_method": {"known_error": "This sort of defect wasn't checked systematically, but donors' levels deeper than 0.1 eV were 0.4 eV from measured ones on average, and anion vacancies' 0.6 eV; formation energies were 0.5 eV off for Schottky and Frenkel pairs, nearly all in halides, and a like calculation of neutral oxygen vacancies was 0.8 eV off."}}, "run_times": {"this_property": ["Our DFT code, r²SCAN single point, 2 runs (14 atoms): 8 s (60 k-points) and 16 s (234 k-points) on 4 vCPUs (AMD EPYC).", "Our DFT code, HSE06 single point with band energies (14 atoms, 30 k-points, bands at 7 k-points): 61 s on 16 vCPUs (AMD EPYC).", "Our DFT code, r²SCAN single point with band energies (14 atoms, 108 k-points, bands at 4 k-points): 12 s on 4 vCPUs (AMD EPYC).", "Our DFT code, r²SCAN DFPT Γ-point phonons, permittivity and Born charges with their ground state (14 atoms, 60 k-points, further k-points of its own for the field's response): 36 s on 16 vCPUs (AMD EPYC).", "pydefect, finite-size charge corrections, 39 runs: 2 to 4 s each on 4 vCPUs, summing to 1.7 min.", "Its runs, timed or not, include those on the perfect crystal, and any on an element, but not those behind its hull of competing phases."]}}